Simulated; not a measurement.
{"formula": "Mn3Cr2Ge3O12", "space_group": "Ia-3d", "property": "magnetic ordering temperature, exchange couplings and magnons", "method": {"name": "r²SCAN+U (U = 1.7 eV on Mn and 1 eV on Cr) fit to collinear orders' energies, with a classical Monte Carlo", "program": "The DFT code and UppASD 6.0.2", "known_error": "On oxides and fluorides with a U it was mostly too low, and came within a quarter of the measured ordering temperature for 7 of 9 in our first test but only 1 of 11 in a second, where it gave 0.1 to 2 times the measured one, and it was far too high for a ferromagnetic iodide."}, "notes": ["The couplings are from the energies of collinear orders, with the relaxed crystal held. 19 runs were made, in cells of up to 160 atoms. The k-meshes have 8 to 27 points.", "The magnons are from linear spin-wave theory without anisotropy.", "The Curie–Weiss temperature is much rougher than an ordering temperature, and can have the wrong sign where couplings compete.", "A coupling's neighbours are the number of such pairs that an atom of its first site has, on average.", "With a U the couplings and magnons may still be too strong. Classical spins order too low, which can hide that in the temperature.", "The remaining notes are on the crystal's structure and ground state.", "In our tests on oxides, the gap in r²SCAN with a U missed measured ones by 0.5 eV on average, and was about as often too wide as too narrow.", "r²SCAN+U can choose the wrong magnetic order, or give one to a crystal that really has none."], "caution": "Some of these results are doubtful; see the notes after them.", "structure": {"cell": {"a": 12.048}, "sites": [["Mn", "24c", 0.125, 0, 0.25], ["Cr", "16a", 0, 0, 0], ["Ge", "24d", 0.375, 0, 0.25], ["O", "96h", 0.03, 0.0532, 0.6527]], "relaxed_in": "r²SCAN+U (U = 1.7 eV on Mn and 1 eV on Cr)", "starting_structure": "a measured one from the Crystallography Open Database"}, "values": {"curie_temperature_K": 16, "mean_field_temperature_K": 29, "curie_weiss_temperature_K": 14, "model_keeps_the_order": true, "magnon_bandwidth_meV": 11, "spin_wave_stiffness_meV_Å2": 3.8, "exchange_stiffness_pJ_per_m": 0.15, "mean_spins_with_what_they_induce_μB": {"Mn": 5.0, "Cr": 3.0}, "chief_couplings": [{"pair": "Mn–Cr", "distance_Å": 3.37, "neighbours": 4, "J_meV": 1.96}, {"pair": "Mn–Cr", "distance_Å": 5.43, "neighbours": 4, "J_meV": 0.16}, {"pair": "Mn–Cr", "distance_Å": 6.9, "neighbours": 4, "J_meV": -0.07}, {"pair": "Mn–Mn", "distance_Å": 3.69, "neighbours": 4, "J_meV": -1.02}, {"pair": "Mn–Mn", "distance_Å": 5.63, "neighbours": 8, "J_meV": -0.02}, {"pair": "Mn–Mn", "distance_Å": 6.02, "neighbours": 2, "J_meV": 0.05}, {"pair": "Mn–Mn", "distance_Å": 6.74, "neighbours": 4, "J_meV": -0.13}, {"pair": "Mn–Mn", "distance_Å": 6.74, "neighbours": 4, "J_meV": -0.01}, {"pair": "Mn–Mn", "distance_Å": 7.06, "neighbours": 4, "J_meV": -0.09}, {"pair": "Cr–Cr", "distance_Å": 5.22, "neighbours": 2, "J_meV": -0.43}, {"pair": "Cr–Cr", "distance_Å": 5.22, "neighbours": 6, "J_meV": -0.15}, {"pair": "Cr–Cr", "distance_Å": 6.02, "neighbours": 6, "J_meV": 0.19}]}, "measured": ["Measured: Curie temperature 3.68 K (garnet)."], "ground_state": {"method": "r²SCAN+U", "program": "dft", "energy_above_hull_meV_per_atom": 10, "magnetic_order": "ferromagnetic"}, "notes_on_the_results": {"notes": ["They are fitted to E = −Σ J e·e over pairs of unit vectors, so a positive J favours parallel spins. There are 13 couplings, out to 7.1 Å, which take in those of longer bonds. Of the couplings, 1 is too small to tell from none, and taken as none. The fit misses the energies by 0.00 meV per spin, where those energies span 9.8 meV per spin.", "All of one atom's couplings add up to: Mn +3.06, Cr +11.6 meV.", "In the model this order is stable against every small turn, so no spiral, canting or other order lies lower.", "Couplings that oppose this order cancel 39% of those that favour it. The Monte Carlo's figure is sensitive to errors in that share.", "With the same couplings, quantum spins that all had one S would have mean-field and Curie–Weiss temperatures (S + 1)/S times as large as these classical ones. But the model's moments differ in size, and if the real spins do too, no such factor holds."]}, "run_times": {"this_property": ["r²SCAN+U single point, 19 runs (spin-polarised): from 21 s (80 atoms, 3×3×3 k-mesh) to 3.4 min (160 atoms, 8 k-points) on 16 vCPUs (AMD EPYC), summing to 22 min.", "UppASD, classical Heisenberg Monte Carlo temperature scan with the model's ground state and spin waves (20 spins and 356 couplings per cell, supercells of some thousands of spins): 36 s on 16 vCPUs (AMD EPYC).", "Together these used 6.0 vCPU-hours."]}}